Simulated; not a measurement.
{"formula": "Ba3MgSn", "space_group": "P2_1/c", "property": "relaxed structure and formation energy", "method": {"name": "r²SCAN", "program": "dft", "known_error": "On alloys and other crystals with few anions or none in our tests, it missed measured formation enthalpies by 0.05 eV per atom and volumes by 1.5% on average. Its competing phases and elements may have used any of our builds. Put on one zero, their energies agreed within 0.13 meV per atom in nine of ten, but about one magnetic run in fifty ended in another state."}, "notes": ["The values with spin–orbit coupling rest on a further run, with no atom moved. All the others leave it out.", "The hull is built from a list of measured and predicted phases of these elements, in the same method. Most of those were relaxed by a learned potential and then loosely by DFT, which in a few left the potential's cell as it was.", "The states at the Fermi level are averaged over about 0.1 eV.", "A label such as Ba1 counts that element's sites, in the structure's order.", "The formation energy is relative to bcc Ba, hcp Mg and grey Sn.", "Our list of phases has no other structure of this formula, so none was compared.", "r²SCAN puts grey tin, the reference for Sn, about 0.1 eV per atom too far below white tin, the metal (against the real difference in Mehl et al., arXiv:2010.07168). So a metal's formation energy can be about 0.1 eV too high for each Sn atom, as our fit to measured intermetallics also finds, with a wide scatter. That changes its energy above the hull only where elemental Sn is a competing phase."], "caution": "Some of these results are doubtful; see the notes after them.", "values": {"formation_energy_eV_per_atom": -0.431, "energy_above_hull_meV_per_atom": 59, "cohesive_energy_eV_per_atom": 2.65, "band_gap_eV": 0.0, "states_at_fermi_level_per_eV_per_atom": 0.59, "unenhanced_sommerfeld_coefficient_mJ_per_K2_per_mol_of_atoms": 1.39, "density_g_per_cm3": 4.27, "volume_Å3_per_atom": 43.13, "magnetic_order": "none", "formation_energy_with_spin_orbit_eV_per_atom": -0.432, "band_gap_with_spin_orbit_eV": 0.0, "states_at_fermi_level_with_spin_orbit_per_eV_per_atom": 0.59, "dimensions_of_bonding": 3, "is_polar": false, "nearest_neighbours_Å": {"Mg–Sn": 3.04, "Ba–Sn": 3.54}, "neighbours": {"Ba1": "3 Sn (1 at 3.54, 1 at 3.55 and 1 at 3.59 Å), 2 Mg at 3.57 and 3.75 Å and 6 Ba at 3.82 to 4.28 Å", "Ba2": "3 Sn (1 at 3.64, 1 at 3.78 and 1 at 3.83 Å), 6 Ba at 3.82 to 4.49 Å and 3 Mg (1 at 3.92, 1 at 3.96 and 1 at 4.07 Å)", "Ba3": "2 Sn at 3.62 and 3.82 Å, 3 Mg (1 at 3.80, 1 at 3.91 and 1 at 4.05 Å) and 5 Ba at 3.95 to 4.19 Å [1 more Sn at 4.51 Å]", "Mg": "1 Sn at 3.04 Å, 1 Mg at 3.44 Å and 8 Ba at 3.57 to 4.07 Å", "Sn": "1 Mg at 3.04 Å and 8 Ba at 3.54 to 3.83 Å [1 more Ba at 4.51 Å]"}, "lowest_mixture_of_other_formulas": [{"formula": "Ba2Sn", "space_group": "Pnma", "share_of_atoms": 0.6, "formation_energy_eV_per_atom": -0.769, "structure_is_from": "the Materials Project"}, {"formula": "BaMg2", "space_group": "P6_3/mmc", "share_of_atoms": 0.3, "formation_energy_eV_per_atom": -0.097, "structure_is_from": "the Materials Project"}, {"formula": "Ba", "share_of_atoms": 0.1}], "energy_above_that_mixture_meV_per_atom": 59}, "structure": {"cell": {"a": 9.116, "b": 8.986, "c": 11.547, "beta": 114.21}, "sites": [["Ba", "4e", 0.1555, 0.1564, 0.4333], ["Ba", "4e", 0.2343, 0.5338, 0.6688], ["Ba", "4e", 0.2948, 0.5166, 0.276], ["Mg", "4e", 0.4335, 0.6725, 1.021], ["Sn", "4e", 0.0743, 0.7292, 0.8884]], "relaxed_in": "r²SCAN", "before_relaxation": {"source": "a calculated one from the Alexandria database", "space_group": "P2_1/c", "cell": {"a": 8.556, "b": 8.995, "c": 11.578, "beta": 101.95}, "sites": [["Ba", "4e", 0.1545, 0.1489, 0.4055], ["Ba", "4e", 0.2329, 0.5325, 0.6211], ["Ba", "4e", 0.2969, 0.51, 0.2354], ["Mg", "4e", 0.4325, 0.6823, 0.9575], ["Sn", "4e", 0.0695, 0.7325, 0.8757]]}}, "notes_on_the_results": {"notes": ["DFT reaches this structure both by itself and after a learned potential has taken the relaxation's first steps. No distortion of lower symmetry was looked for, except any that an order of spins or orbitals brings, so the crystal may be unstable against one.", "The crystal's relaxation moved far from the starting structure.", "No moments survive from a start with parallel spins."]}, "run_times": {"relaxation_and_ground_state": ["The learned potential PET-MAD, first guess at the structure, which DFT may not use (20 atoms): 9 s on 4 vCPUs (AMD EPYC).", "r²SCAN single point, 2 runs (20 atoms, 12 k-points, spin-polarised): 97 s to 2.6 min each on 4 vCPUs (Intel Xeon).", "r²SCAN single point, 2 runs (20 atoms, 36 k-points, light settings): 13 s and 39 s (spin-polarised) on 16 vCPUs (Intel Xeon).", "r²SCAN relaxation, 6 runs (20 atoms): from 15 s (24 k-points, 5 steps) to 5.4 min (54 k-points, spin-polarised, 11 steps) on 16 vCPUs (Intel Xeon), summing to 9.4 min.", "r²SCAN single point with band energies (20 atoms, 60 k-points, bands at 102 k-points): 41 s on 16 vCPUs (Intel Xeon).", "r²SCAN single point with density of states (20 atoms, 24 k-points, 192-point k-mesh for the density of states): 31 s on 16 vCPUs (Intel Xeon).", "r²SCAN+SOC single point with density of states (20 atoms, 24 k-points, 192-point k-mesh for the density of states): 80 s on 16 vCPUs (Intel Xeon).", "Together these used 3.7 vCPU-hours."]}}